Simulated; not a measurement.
{"formula": "CsNO3", "space_group": "P3_1", "property": "relaxed structure and ground state", "method": {"name": "PBEsol", "program": "VASP 6.6.1", "in_general": "The crystal is relaxed with density functional theory in VASP, a plane-wave PAW code, using PBEsol, a GGA functional, with spin. DFT starts from a learned potential's guess (PET-MAD or PET-OMat) where that lies near the starting structure, and from the starting structure too where the guess goes far. A few collinear magnetic orders are tried wherever a moment survives, and the relaxation keeps the starting symmetry unless such an order lowers it. All this is at 0 K, for perfectly ordered crystals, without zero-point energy, spin–orbit coupling, a Hubbard U or long-range dispersion forces. VASP gives the energies, forces and stresses, and our own optimiser moves the atoms and the cell, with the stress corrected for the finite cutoff."}, "structure": {"cell": {"a": 10.831, "c": 7.667}, "sites": [["Cs", "3a", 0.098, 0.22, 0], ["Cs", "3a", 0.1106, 0.5543, 0.3484], ["Cs", "3a", 0.4463, 0.2305, 0.3712], ["N", "3a", 0.0953, 0.8953, 0.1358], ["N", "3a", 0.1337, 0.5958, 0.8239], ["N", "3a", 0.4653, 0.2251, 0.9009], ["O", "3a", 0.0167, 0.2386, 0.4298], ["O", "3a", 0.0656, 0.8137, 0.2642], ["O", "3a", 0.0741, 0.4651, 0.7945], ["O", "3a", 0.0992, 0.6444, 0.9525], ["O", "3a", 0.1113, 0.1063, 0.3768], ["O", "3a", 0.2311, 0.6825, 0.7224], ["O", "3a", 0.4176, 0.3062, 0.938], ["O", "3a", 0.4228, 0.1458, 0.7695], ["O", "3a", 0.5589, 0.2232, -0.0017]], "relaxed_in": "PBEsol", "starting_structure": "a calculated one from the Materials Project", "before_relaxation": {"space_group": "P3_1", "cell": {"a": 10.846, "c": 7.681}, "sites": [["Cs", "3a", 0.099, 0.2217, 0], ["Cs", "3a", 0.1089, 0.5537, 0.3512], ["Cs", "3a", 0.4451, 0.2305, 0.3765], ["N", "3a", 0.0977, 0.8997, 0.1348], ["N", "3a", 0.136, 0.5983, 0.8257], ["N", "3a", 0.4677, 0.2278, 0.9083], ["O", "3a", 0.0091, 0.2324, 0.4275], ["O", "3a", 0.0718, 0.8179, 0.2624], ["O", "3a", 0.0745, 0.4668, 0.8003], ["O", "3a", 0.103, 0.6503, 0.9523], ["O", "3a", 0.1097, 0.1049, 0.3781], ["O", "3a", 0.2337, 0.6821, 0.7225], ["O", "3a", 0.4222, 0.3107, 0.9466], ["O", "3a", 0.4229, 0.1486, 0.7768], ["O", "3a", 0.561, 0.224, 0.0044]]}}, "values": {"volume_Å3_per_atom": 17.31, "density_g_per_cm3": 3.74, "formation_energy_eV_per_atom": -1.125, "band_gap_eV": 3.4, "least_direct_gap_eV": 3.42, "magnetic_order": "none"}, "notes_on_the_results": {"notes": ["Relaxed CsNO₃: space group P3_1, 45 atoms in the primitive cell, 17.31 Å³ per atom, 3.74 g/cm³", "Neighbours: Cs1 and Cs3 have 12 O at 3.10 to 3.59 Å [more O from 4.16 Å]. Cs2 has 11 O at 3.10 to 3.52 Å [1 more O at 3.73 Å]. N1, N2 and N3 have 3 O at 1.25 to 1.27 Å. O1, O2, O4, O5, O6, O8 and O9 have 1 N at 1.25 to 1.27 Å and 4 Cs at 3.10 to 3.53 Å. O3 has 1 N at 1.25 Å and 3 Cs (1 at 3.12, 1 at 3.21 and 1 at 3.52 Å). O7 has 1 N at 1.25 Å and 4 Cs at 3.14 to 3.59 Å. The shortest Cs–N distance is 3.59 Å.", "Formation energy: −1.125 eV per atom, from bcc Cs (space group Im-3m), N₂ molecules and O₂ molecules.", "Magnetism: no moments survive from a start with parallel spins.", "Band gap (PBEsol): 3.40 eV, indirect, from Γ to L. The least direct gap is 3.42 eV, at L."]}, "run_times": {"this_calculation": ["The learned potential PET-MAD, first guess at the structure, which DFT may not use (45 atoms): 22 s on 4 vCPUs (Intel Xeon).", "VASP, PBEsol single point, 2 runs (45 atoms): 2.5 min (9 k-points, spin-polarised, light settings) and 4.7 min (36 k-points) on 32 vCPUs (AMD EPYC).", "The learned potential PET-OMat, finite-difference Hessian to precondition DFT's relaxation (45 atoms): 25 s on 4 vCPUs (AMD EPYC).", "VASP, PBEsol relaxation (45 atoms, 9 k-points, 7 steps): 9.4 min on 32 vCPUs (AMD EPYC).", "VASP, PBEsol single point with band energies (45 atoms, 12 k-points, bands at 29 k-points): 9.7 min on 32 vCPUs (AMD EPYC).", "Together these used 14 vCPU-hours."]}}